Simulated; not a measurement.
{"formula": "Li3AsO4", "space_group": "Pmn2_1", "property": "second-order optical susceptibility", "method": {"name": "r²SCAN perturbation theory to third order, for the electrons at low frequency with the ions held", "program": "The DFT code for the response for the crystal's structure, with our own scripts for the figures over directions", "known_error": "In our tests on 17 crystals with gaps over 1.5 eV in r²SCAN, a main entry was typically 15% from the one measured with infrared light and at worst 3 times it, in NaNO₂, and small entries were far rougher."}, "notes": ["The response has local fields but no excitons, and keeps r²SCAN's own gap, which is about 5.3 eV on its k-mesh, though a mesh can miss the band edges.", "d is half of χ⁽²⁾, in Voigt's notation with x, y and z along a, b and c. Symmetry, and Kleinman's at low frequency, gives the entries that aren't listed, and all change sign in the inverted crystal.", "A powder's d is Kurtz and Perry's root mean square over orientations, which ignores phase matching. The largest d is a size, without its sign.", "Miller's ratio is the powder's d over the cube of the mean linear susceptibility.", "A direction in square brackets is a lattice vector's.", "The remaining notes are on the crystal's structure and ground state.", "The gap in r²SCAN is typically 20 to 30% too narrow, by our tests."], "structure": {"cell": {"a": 6.25, "b": 5.366, "c": 4.943}, "sites": [["Li", "2a", 0, 0.1655, 0], ["Li", "4b", 0.2478, 0.331, 0.4999], ["As", "2a", 0, 0.8296, 0.4924], ["O", "2a", 0, 0.1285, 0.602], ["O", "2a", 0, 0.8245, 0.1498], ["O", "4b", 0.2219, 0.6804, 0.6047]], "relaxed_in": "r²SCAN", "starting_structure": "a calculated one from the Materials Project"}, "values": {"powder_d_pm_per_V": 0.16, "largest_d_with_pump_and_harmonic_polarised_alike_pm_per_V": 0.28, "light_polarised_for_that_d": "along [011]", "d_pm_per_V": {"d32": 0.21, "d33": 0.18, "d31": -0.04}, "refractive_indices_for_light_polarised": {"along a": 1.63, "along b": 1.624, "along c": 1.644}, "miller_ratio_pm_per_V": 0.036}, "ground_state": {"method": "r²SCAN", "program": "dft", "energy_above_hull_meV_per_atom": 0, "magnetic_order": "none"}, "notes_on_the_results": {"notes": ["The structure was relaxed with older ones."]}, "run_times": {"this_property": ["r²SCAN DFPT Raman tensors and χ⁽²⁾ with their ground state (16 atoms, 36 k-points, further k-points of its own for the field's response): 44 s on 16 vCPUs (Intel Xeon)."]}}